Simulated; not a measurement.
{"formula": "Cu2O(SO4)", "space_group": "C2/m", "property": "band gap and magnetic moments under pressure", "method": {"name": "r²SCAN, from cells of slightly less and more volume with the shape and atoms relaxed, at 0 K", "program": "dft", "known_error": "In our tests of r²SCAN on nine mostly stiff crystals without moments, the gap's dE/d ln V was on average 1.0 eV from the measured one and its dE/dP 7 meV per GPa, though a soft crystal's error per GPa can be many times that, and those tests say nothing of a magnet's slopes."}, "notes": ["The remaining notes are on the crystal's structure and ground state.", "r²SCAN can choose the wrong magnetic order, or give one to a crystal that really has none."], "caution": "Some of these results are doubtful; see the notes after them.", "structure": {"cell": {"a": 9.352, "b": 6.302, "c": 7.67, "beta": 122.55}, "sites": [["Cu", "4e", 0.25, 0.25, 0], ["Cu", "4i", 0.0723, 0, 0.2183], ["S", "4i", 0.4014, 0, 0.6842], ["O", "4i", 0.1505, 0, 0.0214], ["O", "4i", 0.2975, 0, 0.4571], ["O", "4i", 0.3012, 0, 0.7782], ["O", "8j", 0.0137, 0.3076, 0.7494]], "relaxed_in": "r²SCAN", "starting_structure": "a measured one from the Crystallography Open Database"}, "values": {"gap_slope_with_pressure_meV_per_GPa": 2.3, "gap_slope_with_log_volume_eV": -0.15, "least_direct_gap_slope_with_log_volume_eV": -0.17, "log_moment_slope_with_log_volume": 0.09, "hydrostatic_bulk_modulus_GPa": 67.2}, "ground_state": {"method": "r²SCAN", "program": "dft", "energy_above_hull_meV_per_atom": 17, "band_gap_eV": 1.1, "magnetic_order": "antiferromagnetic"}, "notes_on_the_results": {"notes": ["With 2% less and more volume (steps of 0.02 in ln V), and the shape and atoms relaxed, in the same magnetic order, the pressure changes by +1.41 and −1.28 GPa, which is a bulk modulus of 67.2 GPa. Each 1% of volume changes a by 0.35%, b by 0.32% and c by 0.70%, and the angles too.", "The r²SCAN gap changes by +3 meV when squeezed and by −3 meV when stretched, so dE/d ln V is −0.15 eV and dE/dP is 2.3 meV per GPa.", "The least direct gap changes by +3 meV when squeezed and by −4 meV when stretched, so its dE/d ln V is −0.17 eV and its dE/dP is 2.5 meV per GPa.", "The integral of the spin density's size, which is 0.22 μB per atom, changes by −0.18% when squeezed and by +0.17% when stretched, so d ln m/d ln V is 0.09.", "In this method a strain lowers the structure's energy, so it is mechanically unstable, and these results are for it with its symmetry kept.", "A slope of under 1 eV in the volume is within the method's error, so even its sign is unsure.", "The remaining notes are on the crystal's structure and ground state.", "In its magnetic order, a distortion shifts atoms by up to 0.02 Å, which is averaged out in the structure that is given.", "Without a U, the gap in r²SCAN of a compound with moments on an open d shell can be several times too narrow."]}, "run_times": {"this_property": ["r²SCAN relaxation in a fixed cell, 7 runs (32 atoms, 100 k-points, spin-polarised): from 72 s (3 steps) to 1.9 min (7 steps) on 16 vCPUs (AMD EPYC), summing to 11 min.", "r²SCAN single point with band energies, 3 runs (32 atoms, 100 k-points, spin-polarised): from 60 s (bands at 38 k-points) to 70 s (bands at 51 k-points) on 16 vCPUs (AMD EPYC), summing to 3.2 min.", "Together these used 3.9 vCPU-hours."]}}